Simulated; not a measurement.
{"formula": "Ba2YSbO6", "space_group": "Fm-3m", "property": "Bader charges", "method": {"name": "r²SCAN, with Bader's analysis of the density", "program": "our DFT code", "known_error": "In our tests on over 100 crystals, our DFT code's and VASP's mean charges of an element differed by 0.01 e in the median, and by about 0.3 e at most, in perchlorates, where our DFT code's match a calculation with all the electrons."}, "notes": ["A Bader charge is not an oxidation state: in a salt it's usually smaller, and in an alloy it also counts how the atoms share the space.", "Our own script averages the atoms' charges, and gives any maximum of the density on a bond between two like atoms of a non-metal or metalloid to those atoms.", "The values leave out spin–orbit coupling.", "The remaining notes are on the crystal's structure and ground state.", "The gap in r²SCAN is typically 20 to 30% too narrow, by our tests."], "structure": {"cell": {"a": 8.434}, "sites": [["Ba", "8c", 0.25, 0.25, 0.25], ["Y", "4a", 0, 0, 0], ["Sb", "4b", 0.5, 0.5, 0.5], ["O", "24e", 0.2639, 0, 0]], "relaxed_in": "r²SCAN", "starting_structure": "a calculated one from the Materials Project"}, "values": {"mean_charges_e": {"Ba": 1.58, "Y": 2.22, "Sb": 3.05, "O": -1.41}, "mean_basin_volumes_Å3": {"Ba": 22.8, "Y": 11.7, "Sb": 8.7, "O": 14.0}}, "ground_state": {"method": "r²SCAN", "program": "our DFT code", "energy_above_hull_meV_per_atom": 0, "magnetic_order": "none"}, "run_times": {"this_property": ["Our DFT code, r²SCAN single point with Bader charges (10 atoms, 7×7×7 k-mesh): 6 s on 4 vCPUs (AMD EPYC)."]}}